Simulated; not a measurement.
{"formula": "NaAg(CN)2", "space_group": "C2/c", "property": "electronic permittivity and Born charges", "method": {"name": "HSE06 perturbation theory, with the ions held, on the structure from r²SCAN", "program": "dft", "known_error": "In our tests of HSE06 on 19 crystals without moments, the electronic permittivity was typically 2% from the measured one, and at worst 35% too low."}, "notes": ["The indices and the reflectance, at normal incidence, hold well below the gap and above the vibrations, and the polarisability is by Clausius and Mossotti's relation. A single permittivity is a mean over directions, and the single index and the reflectance follow from the mean electronic permittivity. The principal indices are listed lowest first, and the birefringence is their spread.", "Tensors have x along a and y in the plane of a and b, and a Born tensor is that of the atom at its site's listed position, with a row for each direction of the field.", "The structure's stability wasn't tested in HSE06.", "The remaining notes are on the crystal's structure and ground state.", "The gap in r²SCAN is typically 20 to 30% too narrow, by our tests."], "caution": "Some of these results are doubtful; see the notes after them.", "structure": {"cell": {"a": 6.307, "b": 3.614, "c": 18.073, "beta": 86.91}, "sites": [["Na", "4e", 0, 0.642, 0.25], ["Ag", "4c", 0.25, 0.25, 0], ["C", "8f", 0.2031, 0.1758, 0.1113], ["N", "8f", 0.1781, 0.1378, 0.175]], "relaxed_in": "r²SCAN", "starting_structure": "a measured one from the Crystallography Open Database"}, "values": {"electronic_permittivity": 2.79, "refractive_index": 1.67, "principal_refractive_indices": [1.629, 1.634, 1.746], "birefringence": 0.118, "reflectance_below_the_gap": 0.063, "electronic_polarisability_Å3_per_formula_unit": 9.18, "electronic_permittivity_tensor": [[2.66, 0, -0.05], [0, 2.67, 0], [-0.05, 0, 3.04]], "born_charges_e": [{"site": "Na", "mean": 1.23, "tensor": [[1.06, 0, -0.02], [0, 1.05, 0], [0, 0, 1.58]]}, {"site": "Ag", "mean": 0.59, "tensor": [[0.78, -0.01, 0.11], [-0.01, 0.78, 0.16], [0.05, 0.07, 0.19]]}, {"site": "C", "mean": -0.1, "tensor": [[-0.4, 0.02, -0.1], [0.01, -0.39, -0.14], [-0.07, -0.1, 0.48]]}, {"site": "N", "mean": -0.8, "tensor": [[-0.52, -0.01, 0.06], [-0.01, -0.52, 0.05], [0.05, 0.07, -1.37]]}]}, "ground_state": {"method": "r²SCAN", "program": "dft", "energy_above_hull_meV_per_atom": 230, "magnetic_order": "none"}, "notes_on_the_results": {"notes": ["Those differ slightly, which adds to the error of any difference between the runs, and can by itself fail a check.", "The field's k-mesh was a little too coarse. So HSE06's response is corrected by two thirds of the change that r²SCAN shows from that mesh to a converged one, since HSE06's electronic permittivity changed by about that share in our tests. Uncorrected, the mean electronic permittivity is 2.77.", "The remaining notes are on the crystal's structure and ground state.", "The crystal's relaxation moved far from the starting structure."]}, "run_times": {"this_property": ["HSE06 single point (12 atoms, 25 k-points): 11 s on 16 vCPUs (Intel Xeon).", "HSE06 DFPT permittivity and Born charges with their ground state (12 atoms, 25 k-points): 4.2 min on 16 vCPUs (AMD EPYC).", "r²SCAN DFPT permittivity and Born charges with their ground state (12 atoms, 25 k-points): 30 s on 16 vCPUs (Intel Xeon).", "r²SCAN DFPT permittivity and Born charges with their ground state (12 atoms, 80 k-points, further k-points of its own for the field's response): 15 s on 16 vCPUs (AMD EPYC).", "Together these used 82 vCPU-minutes."]}}